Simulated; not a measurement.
{"formula": "NaCo3(HPO4)2(PO4)", "space_group": "C2/c", "property": "refractive index and optical absorption", "method": {"name": "r²SCAN+U by independent particles, moved to HSE06's gap, without excitons, local fields, phonons or spin–orbit coupling", "program": "dft", "known_error": "We have no test on magnets, and in our tests on 54 other crystals with direct gaps over 1.2 eV, it missed the refractive index measured below the gap by 3% on average."}, "notes": ["In a magnet one shift for all transitions is crude, and those within an ion's own shell, which colour many such crystals, are missing.", "The onsets share the error of HSE06's gap. In our tests on 44 magnetic insulators of 3d metals, HSE06 missed the measured gap, mostly an edge of absorption, by 0.7 eV on average, and was usually too wide.", "Coordinates of k are in the reciprocal axes of the conventional cell.", "The remaining notes are on the crystal's structure and ground state.", "In our tests on oxides, the gap in r²SCAN with a U missed measured ones by 0.5 eV on average, and was about as often too wide as too narrow.", "r²SCAN+U can choose the wrong magnetic order, or give one to a crystal that really has none."], "caution": "Some of these results are doubtful; see the notes after them.", "values": {"refractive_index_at_long_wavelengths": 1.69, "electronic_permittivity": 2.86, "refractive_index_at_589_nm": 1.71, "refractive_index_at_589_nm_by_polarisation": {"at 39° from c": 1.69, "at 15° from a": 1.7, "along b": 1.73}, "birefringence_at_long_wavelengths": 0.041, "birefringence_at_589_nm": 0.042, "abbe_number": 61, "onset_of_direct_absorption_at_1_per_μm_eV": 4.94, "onset_above_band_gap_eV": 0.44, "onset_of_direct_absorption_at_10_per_μm_eV": 6.73, "direct_absorption_at_589_nm_per_μm": 0, "efficiency_of_an_ideal_solar_cell_0.5_μm_thick_by_direct_absorption_percent": 0.0}, "structure": {"cell": {"a": 11.87, "b": 12.093, "c": 6.539, "beta": 114.03}, "sites": [["Na", "4e", 0, 0.0445, 0.25], ["Co", "4e", 0, 0.7199, 0.25], ["Co", "8f", 0.2113, 0.1614, 0.6255], ["H", "8f", 0.1186, 0.4927, 0.8132], ["P", "4e", 0, 0.3156, 0.25], ["P", "8f", 0.2163, 0.1118, 0.1093], ["O", "8f", 0.0349, 0.2412, 0.4609], ["O", "8f", 0.108, 0.3911, 0.2683], ["O", "8f", 0.1426, 0.409, 0.8469], ["O", "8f", 0.1532, -0.0005, 0.5957], ["O", "8f", 0.1553, 0.1743, 0.8876], ["O", "8f", 0.215, 0.1792, 0.3048]], "relaxed_in": "r²SCAN+U (U = 2.3 eV on Co)", "starting_structure": "a calculated one from the Materials Project"}, "ground_state": {"method": "r²SCAN+U", "program": "dft", "energy_above_hull_meV_per_atom": 0, "magnetic_order": "antiferromagnetic", "kind_of_order_is_decided_in_this_method": false}, "notes_on_the_results": {"notes": ["Every transition is moved up by 1.12 eV, which makes the least direct gap 4.50 eV, as in HSE06. That is also its band gap.", "The transition across r²SCAN+U's least direct gap, at the zone-boundary point k = (1, 0, −0.5), is forbidden or nearly so: its Kane energy 2|p|²/m is under 0.01 eV. No transition at that point up to 3.0 eV higher has a mean Kane energy of 1 eV.", "Direct absorption that is under 1 per μm, but can still matter in a thick piece, begins at the least direct gap of 4.50 eV.", "Some polarisation reaches 1 per μm at 4.61 eV, but from 4.67 to 4.89 eV none does, and only at 4.96 eV do they all. The first polarisation lies at 11° from c and the last at 40° from a, 85° apart. In between, the strongest absorption falls back to 0.01 per μm, at 4.81 eV.", "A weaker band lies below the main absorption, and the onset at 1 per μm may be either's.", "The remaining notes are on the crystal's structure and ground state.", "The magnetic order is undecided, since the lowest states are too close to rank with confidence."]}, "run_times": {"this_property": ["HSE06 single point with band energies (42 atoms, 12 k-points, bands at 5 k-points, spin-polarised): 3.0 min on 16 vCPUs (AMD EPYC).", "r²SCAN+U single point with independent-particle optics (42 atoms, 90 k-points, 282 bands, k·p interpolation between the k-points, spin-polarised): 6.9 min on 16 vCPUs (AMD EPYC).", "r²SCAN+U single point with independent-particle optics (42 atoms, 90 k-points, 1 k-point for the optics, 90 empty bands, spin-polarised): 11 min on 16 vCPUs (AMD EPYC).", "Together these used 5.7 vCPU-hours."]}}